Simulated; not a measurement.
{"formula": "C12H13N3O4", "space_group": "Cc", "property": "Bader charges", "method": {"name": "r²SCAN+rVV10, with Bader's analysis of the density", "program": "our DFT code", "known_error": "In our tests on over 100 crystals, our DFT code's and VASP's mean charges of an element differed by 0.01 e in the median, and by about 0.3 e at most, in perchlorates, where our DFT code's match a calculation with all the electrons."}, "notes": ["Sites are numbered by element in the order of the structure's list, and are given only where an element's atoms differ by 0.05 e or more.", "A Bader charge is not an oxidation state: in a salt it's usually smaller, and in an alloy it also counts how the atoms share the space.", "Our own script averages the atoms' charges, and gives any maximum of the density on a bond between two like atoms of a non-metal or metalloid to those atoms.", "The remaining notes are on the crystal's structure and ground state.", "In a crystal of molecules, the gap in r²SCAN+rVV10 was typically 35 to 45% narrower than by G₀W₀ in our tests."], "values": {"mean_charges_e": {"C": 0.19, "H": 0.19, "O": -0.74, "N": -0.61}, "charges_of_unlike_sites_e": {"C1": 0.39, "C2": 0.03, "C3": -0.06, "C4": -0.05, "C5": -0.04, "C6": -0.05, "C7": 0.47, "C8": 0.55, "C9": -0.03, "C10": 0.01, "C11": 0.46, "C12": 0.57, "H1": 0.06, "H2": 0.04, "H3": 0.11, "H4": 0.07, "H5": 0.49, "H6": 0.05, "H7": 0.07, "H8": 0.11, "H9": 0.08, "H10": 0.54, "H11": 0.11, "H12": 0.64, "H13": 0.14, "O1": -0.55, "O2": -0.6, "O3": -0.59, "O4": -1.21, "N1": -1.31, "N2": 0.88, "N3": -1.39}, "mean_basin_volumes_Å3": {"C": 10.1, "H": 5.3, "O": 16.4, "N": 10.6}}, "structure": {"cell": {"a": 13.028, "b": 12.951, "c": 9.257, "beta": 130.78}, "sites": [["C", "4a", 0, 0.0226, 0], ["C", "4a", -0.0001, 0.3105, 0.0385], ["C", "4a", 0.1182, 0.386, 0.7632], ["C", "4a", 0.1519, 0.4815, 0.8531], ["C", "4a", 0.2091, 0.3336, 0.7586], ["C", "4a", 0.276, 0.4736, 0.432], ["C", "4a", 0.3027, 0.2072, 0.1503], ["C", "4a", 0.3355, 0.377, 0.845], ["C", "4a", 0.3675, 0.4759, 0.9264], ["C", "4a", 0.3599, 0.2961, 0.2538], ["C", "4a", 0.4394, 0.1044, 0.4258], ["C", "4a", 0.4616, 0.2895, 0.4553], ["H", "4a", 0.0062, 0.018, 0.8875], ["H", "4a", 0.0204, 0.3511, 0.6952], ["H", "4a", 0.0777, 0.319, 0.1913], ["H", "4a", 0.0852, 0.023, 0.6187], ["H", "4a", 0.0914, 0.1399, 0.2104], ["H", "4a", 0.082, 0.4777, 0.3589], ["H", "4a", 0.1822, 0.2595, 0.6877], ["H", "4a", 0.2245, 0.2076, -0.0034], ["H", "4a", 0.3019, 0.3982, 0.4987], ["H", "4a", 0.3004, 0.0488, 0.1489], ["H", "4a", 0.3244, 0.3695, 0.1801], ["H", "4a", 0.4011, 0.2581, 0.8022], ["H", "4a", 0.4657, 0.0265, 0.4811], ["O", "4a", 0.2266, 0.2094, 0.4623], ["O", "4a", 0.2271, 0.0422, 0.4675], ["O", "4a", 0.3553, 0.1282, 0.7337], ["O", "4a", 0.4316, 0.3285, 0.8544], ["N", "4a", 0.0223, 0.1276, 0.0672], ["N", "4a", 0.2691, 0.1275, 0.5541], ["N", "4a", 0.3418, 0.1137, 0.2346]], "relaxed_in": "r²SCAN+rVV10", "starting_structure": "a measured one from the Crystallography Open Database"}, "ground_state": {"method": "r²SCAN+rVV10", "program": "our DFT code", "energy_above_hull_meV_per_atom": 303, "magnetic_order": "none"}, "notes_on_the_results": {"notes": ["The basins leave out 3% of the cell, where the density is under 0.001 electrons per bohr³.", "The remaining notes are on the crystal's structure and ground state.", "Its volume ends 7% smaller and its cell's c ends 8% shorter than in the measured structure from which it began. The calculation leaves out thermal and zero-point expansion."]}, "run_times": {"this_property": ["Our DFT code, r²SCAN+rVV10 single point with Bader charges (64 atoms, 4×4×4 k-mesh): 74 s on 16 vCPUs (Intel Xeon)."]}}